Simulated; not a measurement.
{"formula": "Na2Zn(SO4)2·4H2O", "space_group": "P2_1/c", "property": "dielectric response", "method": {"name": "r²SCAN perturbation theory, at 0 K", "program": "dft"}, "notes": ["Harmonic stretches of bonds to H lie several per cent above the real ones.", "Any group that turns in the real crystal, and would add to the static permittivity, is held here in one orientation.", "The indices and the reflectance, at normal incidence, hold well below the gap and above the vibrations, and the polarisability is by Clausius and Mossotti's relation. A single permittivity is a mean over directions, and the single index and the reflectance follow from the mean electronic permittivity. The principal indices are listed lowest first, and the birefringence is their spread.", "Tensors have x along a and y in the plane of a and b, and a Born tensor is that of the atom at its site's listed position, with a row for each direction of the field. An element's sites are numbered in the structure's order.", "The listed frequencies are harmonic, at Γ and transverse, with each degenerate set given once. Stability away from Γ wasn't calculated.", "The remaining notes are on the crystal's structure and ground state.", "The gap in r²SCAN is typically 20 to 30% too narrow, by our tests."], "structure": {"cell": {"a": 5.468, "b": 8.221, "c": 11.028, "beta": 99.56}, "sites": [["Na", "4e", 0.1214, 0.0728, 0.3639], ["Zn", "2a", 0, 0, 0], ["H", "4e", 0.2205, 0.6375, 0.3421], ["H", "4e", 0.2372, 0.7231, 0.0125], ["H", "4e", 0.233, 0.0531, 0.8189], ["H", "4e", 0.3253, 0.6969, 0.6378], ["S", "4e", 0.3791, 0.213, 0.6369], ["O", "4e", 0.1226, 0.5364, 0.3349], ["O", "4e", 0.1755, 0.7155, 0.5773], ["O", "4e", 0.2145, 0.0839, 0.5795], ["O", "4e", 0.3224, 0.1297, 0.0729], ["O", "4e", 0.3569, 0.2291, 0.7695], ["O", "4e", 0.3563, 0.673, 0.8692]], "relaxed_in": "r²SCAN", "starting_structure": "a measured one from the Crystallography Open Database"}, "values": {"static_permittivity": 6.12, "electronic_permittivity": 2.32, "ionic_permittivity": 3.8, "refractive_index": 1.52, "principal_refractive_indices": [1.522, 1.523, 1.524], "birefringence": 0.002, "reflectance_below_the_gap": 0.043, "electronic_polarisability_Å3_per_formula_unit": 17.8, "static_permittivity_tensor": [[6.15, 0, -0.46], [0, 6.16, 0], [-0.46, 0, 6.06]], "electronic_permittivity_tensor": [[2.32, 0, 0], [0, 2.32, 0], [0, 0, 2.32]], "born_charges_e": [{"site": "Na", "mean": 1.13, "tensor": [[1.13, -0.03, 0.01], [0.03, 1.14, 0.04], [-0.02, -0.02, 1.13]]}, {"site": "Zn", "mean": 2.31, "tensor": [[2.37, -0.06, 0], [0.31, 2.32, 0.17], [0.2, 0.15, 2.24]]}, {"site": "H1", "mean": 0.61, "tensor": [[0.55, 0.53, 0.11], [0.34, 0.94, 0.09], [0.07, 0.06, 0.35]]}, {"site": "H2", "mean": 0.59, "tensor": [[0.54, -0.1, -0.38], [-0.03, 0.46, 0.1], [-0.24, 0.14, 0.76]]}, {"site": "H3", "mean": 0.64, "tensor": [[0.48, 0.39, -0.13], [0.35, 0.91, -0.23], [-0.27, -0.47, 0.54]]}, {"site": "H4", "mean": 0.57, "tensor": [[0.58, -0.03, 0.29], [0.02, 0.36, 0.08], [0.4, 0.02, 0.76]]}, {"site": "S", "mean": 3.36, "tensor": [[3.39, -0.23, 0.16], [0.39, 3.22, -0.36], [-0.2, -0.15, 3.47]]}, {"site": "O1", "mean": -1.16, "tensor": [[-1.01, -0.1, 0.19], [0.05, -1.37, -0.12], [0.24, -0.22, -1.1]]}, {"site": "O2", "mean": -1.07, "tensor": [[-0.95, -0.16, -0.04], [-0.1, -1.04, -0.1], [-0.15, 0, -1.23]]}, {"site": "O3", "mean": -1.34, "tensor": [[-1.28, -0.41, -0.29], [-0.53, -1.54, -0.33], [-0.22, -0.31, -1.19]]}, {"site": "O4", "mean": -1.44, "tensor": [[-1.15, -0.43, -0.29], [-0.29, -1.92, -0.65], [-0.21, -0.63, -1.26]]}, {"site": "O5", "mean": -1.52, "tensor": [[-1.19, -0.05, 0.21], [-0.15, -1.1, 0.21], [0.27, 0.12, -2.27]]}, {"site": "O6", "mean": -1.52, "tensor": [[-2.26, -0.1, 0.15], [0.03, -1.22, -0.06], [0.23, -0.02, -1.07]]}], "infrared_active_frequencies_cm-1": [64, 75, 87, 101, 109, 111, 121, 122, 123, 136, 137, 140, 152, 166, 168, 175, 185, 196, 201, 207, 209, 226, 226, 232, 242, 263, 268, 274, 283, 338, 340, 389, 400, 437, 440, 464, 475, 523, 536, 596, 599, 604, 607, 620, 621, 647, 685, 723, 752, 765, 808, 889, 894, 958, 960, 979, 980, 1059, 1060, 1099, 1110, 1165, 1168, 1627, 1630, 1679, 1682, 3308, 3317, 3327, 3346, 3489, 3491, 3510, 3530], "permittivity_that_each_adds": [0.14, 0.01, 0.05, 0.03, 0.08, 0.42, 0.03, 0.2, 0.06, 0.24, 0.27, 0.03, 0.01, 0.28, 0.04, 0.2, 0.26, 0.04, 0.06, 0.2, 0.01, 0.0, 0.0, 0.06, 0.13, 0.07, 0.0, 0.01, 0.03, 0.02, 0.01, 0.0, 0.02, 0.0, 0.0, 0.01, 0.01, 0.04, 0.01, 0.03, 0.01, 0.01, 0.0, 0.01, 0.02, 0.04, 0.0, 0.02, 0.08, 0.03, 0.06, 0.03, 0.0, 0.01, 0.0, 0.01, 0.0, 0.08, 0.0, 0.07, 0.03, 0.04, 0.03, 0.0, 0.0, 0.0, 0.01, 0.01, 0.01, 0.01, 0.0, 0.0, 0.01, 0.01, 0.0], "other_optical_frequencies_cm-1": [80, 81, 83, 88, 99, 108, 121, 127, 133, 142, 146, 153, 165, 176, 187, 192, 202, 203, 206, 218, 228, 239, 257, 271, 274, 280, 288, 302, 370, 373, 440, 442, 462, 472, 527, 534, 587, 601, 607, 607, 613, 624, 655, 698, 719, 729, 745, 795, 904, 906, 953, 958, 976, 984, 1051, 1068, 1102, 1161, 1195, 1201, 1632, 1637, 1675, 1677, 3307, 3323, 3326, 3337, 3492, 3493, 3510, 3536], "highest_polar_longitudinal_frequency_cm-1": 3540}, "measured": ["Measured: refractive index 1.515 (at 589 nm, greatest principal value).", "Measured: refractive index 1.511 (at 589 nm, middle principal value)."], "ground_state": {"method": "r²SCAN", "program": "dft", "energy_above_hull_meV_per_atom": 0, "magnetic_order": "none"}, "notes_on_the_results": {"notes": ["Of the 3.80 that the ions add to the mean permittivity, 0.42 comes from the vibration at 111 cm⁻¹ (kinetic energy 49% O, 29% Zn and 15% Na). The lowest vibration that adds 0.1 or more is at 64 cm⁻¹ (59% O and 23% Zn), and adds 0.14. The polar vibrations' mean frequency, weighted by what each adds and taken over inverse squares, is 147 cm⁻¹.", "The lowest optical vibration's kinetic energy is 59% O and 23% Zn, and the highest one's 93% H.", "The structure's symmetry forbids piezoelectricity."], "on_the_method": {"known_error": "In our tests against measurements, in r²SCAN, electronic permittivities of main-group and closed-shell compounds were typically 4% too high (65 crystals), and static ones under 20 were 4% off (85, mostly measured at room temperature), but no tested crystal was molecular or hydrogen-bonded."}}, "run_times": {"this_property": ["r²SCAN DFPT Γ-point phonons, permittivity and Born charges with their ground state (50 atoms, 24 k-points, further k-points of its own for the field's response): 2.7 min on 16 vCPUs (Intel Xeon)."]}}